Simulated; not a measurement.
{"material": "amorphous La₂Si₂O₇ on GaN", "family": "amorphous insulators on GaN and silicon carbide", "design": {"channel": "GaN", "host": "Si", "guest": "La", "share": 0.5, "nitrogen": 0}, "what": "one periodic stack of amorphous La₂Si₂O₇ and GaN(0001), with two interfaces", "formula": "Ga120La20H18N120O79Si20", "method": "Quenched from the melt with the learned potential PET-MAD, and partly relaxed in r²SCAN with the channel's inner planes held. The barriers use this stack's line-up, HSE06 edges for the channel, and dielectric-dependent PBE0 edges for the vibrating glass. The channel is two mirrored halves, whose backs are capped with hydrogen and face each other across a gap.", "check_against_measurements": {"summary": "Barriers for holes were compared with 18 photoemission values from three groups, mostly of simple oxides on GaN. A change of insulator within one group's values was 0.63 eV off, against 1.03 eV for predicting no change, but among the metal oxides alone it was hardly better than predicting no change. Barriers for electrons failed the same check (1.6 eV off, no better than no change), and oxynitrides, the interface's own dipole and the other properties are unchecked.", "properties": {"barrier for holes": {"bar": "missed, with an error in a change of 0.63 eV, where 0.5 was allowed and predicting no change gives 1.03", "least_change_taken_as_resolved": "0.65 eV"}}, "failed": {"barrier for electrons": "an error in a change of 1.63 eV, against a bar of 0.50 and 1.60 for predicting no change"}}, "known_limit": "Against 12 measured cases on GaN and SiC, ten of this method's conduction edges were within about 0.8 eV, as often high as low. MgO's was about 3 eV too low, and that of an oxide of Al and Ti 1.5 eV too high. So a change in the barrier for electrons between insulators was no better than predicting none.", "caveats": ["By our own rule, a cell is partly crystallised if its cations' strongest Bragg peak is over half a perfect crystal's. Glassy ones have 0.15 to 0.4 of it, and some lie between.", "The hybrid's gaps of these glasses can miss those of real films by about 2 eV either way. Silica's is 9.9 eV against a measured 8.9 (Afanas'ev and Stesmans, 2000), and MgO's barriers on GaN are 2.3 eV for holes and 0.1 for electrons, against a measured 1.2 and 2.8 (Supardan and colleagues, 2019)."], "against_photoemission": "This very pair wasn't compared. In the check's La₂O₃ on GaN, the barrier for holes is 0.97 eV below one group's measured value. In the check's SiO₂ on GaN, the barrier for holes is within 0.1 eV of the median of 2 series of measurements (whose values span 1.2 eV). This design may miss by another amount.", "quench_ps": 13.8, "partly_crystallised": false, "strongest_bragg_peak_of_the_cations": 0.158, "barriers_ev": {"electrons": 2.13, "holes": 1.469}, "r2scan_gap_at_one_k_point_ev": 2.211, "largest_force_left_ev_angstrom": 0.073, "structure_from_learned_potential": {"lattice_angstrom": [[9.567, 5.524, 0.0], [-9.567, 5.524, 0.0], [0.0, 0.0, 46.622]], "sites_fractional": [["Ga", 0.9998, 0.4992, 0.6018], ["Ga", 0.1734, 0.8376, 0.6037], ["Ga", 0.0014, 0.0024, 0.5985], ["Ga", 0.1681, 0.3305, 0.6008], ["Ga", 0.3296, 0.6608, 0.6007], ["Ga", 0.3282, 0.1633, 0.6008], ["Ga", 0.5026, 0.5051, 0.6031], ["Ga", 0.6695, 0.8348, 0.5992], ["Ga", 0.4989, 0.9975, 0.6027], ["Ga", 0.6608, 0.3316, 0.6026], ["Ga", 0.8368, 0.6691, 0.6049], ["Ga", 0.8335, 0.1683, 0.6012], ["N", 0.1652, 0.6676, 0.5889], ["N", 0.3354, 0.9991, 0.5877], ["N", 0.1652, 0.1675, 0.5862], ["N", 0.3342, 0.4985, 0.5873], ["N", 0.4977, 0.8292, 0.5884], ["N", 0.4977, 0.3348, 0.5885], ["N", 0.6723, 0.6685, 0.5884], ["N", 0.8332, 0.003, 0.5863], ["N", 0.6649, 0.1657, 0.589], ["N", 0.8324, 0.4992, 0.5898], ["N", 0.0051, 0.8341, 0.589], ["N", 1.0, 0.3336, 0.588], ["Ga", 0.1663, 0.6672, 0.5464], ["Ga", 0.3333, 0.9995, 0.5462], ["Ga", 0.1669, 0.1673, 0.5451], ["Ga", 0.334, 0.4996, 0.5459], ["Ga", 0.4994, 0.8329, 0.5461], ["Ga", 0.4997, 0.3338, 0.5465], ["Ga", 0.6677, 0.6661, 0.5464], ["Ga", 0.8334, 0.0008, 0.5451], ["Ga", 0.6661, 0.1665, 0.5466], ["Ga", 0.833, 0.5001, 0.547], ["Ga", 0.0008, 0.8324, 0.5466], ["Ga", 0.0001, 0.3333, 0.546], ["N", 0.0, 0.5, 0.5324], ["N", 0.1667, 0.8333, 0.5324], ["N", 0.0, 0.0, 0.5324], ["N", 0.1667, 0.3333, 0.5324], ["N", 0.3333, 0.6667, 0.5324], ["N", 0.3333, 0.1667, 0.5324], ["N", 0.5, 0.5, 0.5324], ["N", 0.6667, 0.8333, 0.5324], ["N", 0.5, 0.0, 0.5324], ["N", 0.6667, 0.3333, 0.5324], ["N", 0.8333, 0.6667, 0.5324], ["N", 0.8333, 0.1667, 0.5324], ["Ga", 0.0, 0.5, 0.4904], ["Ga", 0.1667, 0.8333, 0.4904], ["Ga", 0.0, 0.0, 0.4904], ["Ga", 0.1667, 0.3333, 0.4904], ["Ga", 0.3333, 0.6667, 0.4904], ["Ga", 0.3333, 0.1667, 0.4904], ["Ga", 0.5, 0.5, 0.4904], ["Ga", 0.6667, 0.8333, 0.4904], ["Ga", 0.5, 0.0, 0.4904], ["Ga", 0.6667, 0.3333, 0.4904], ["Ga", 0.8333, 0.6667, 0.4904], ["Ga", 0.8333, 0.1667, 0.4904], ["N", 0.1667, 0.6667, 0.4767], ["N", 0.3333, 1.0, 0.4767], ["N", 0.1667, 0.1667, 0.4767], ["N", 0.3333, 0.5, 0.4767], ["N", 0.5, 0.8333, 0.4767], ["N", 0.5, 0.3333, 0.4767], ["N", 0.6667, 0.6667, 0.4767], ["N", 0.8333, 1.0, 0.4767], ["N", 0.6667, 0.1667, 0.4767], ["N", 0.8333, 0.5, 0.4767], ["N", 0.0, 0.8333, 0.4767], ["N", 1.0, 0.3333, 0.4767], ["Ga", 0.1667, 0.6667, 0.4347], ["Ga", 0.3333, 1.0, 0.4347], ["Ga", 0.1667, 0.1667, 0.4347], ["Ga", 0.3333, 0.5, 0.4347], ["Ga", 0.5, 0.8333, 0.4347], ["Ga", 0.5, 0.3333, 0.4347], ["Ga", 0.6667, 0.6667, 0.4347], ["Ga", 0.8333, 1.0, 0.4347], ["Ga", 0.6667, 0.1667, 0.4347], ["Ga", 0.8333, 0.5, 0.4347], ["Ga", 0.0, 0.8333, 0.4347], ["Ga", 1.0, 0.3333, 0.4347], ["N", 0.0, 0.5, 0.421], ["N", 0.1667, 0.8333, 0.421], ["N", 0.0, 0.0, 0.421], ["N", 0.1667, 0.3333, 0.421], ["N", 0.3333, 0.6667, 0.421], ["N", 0.3333, 0.1667, 0.421], ["N", 0.5, 0.5, 0.421], ["N", 0.6667, 0.8333, 0.421], ["N", 0.5, 0.0, 0.421], ["N", 0.6667, 0.3333, 0.421], ["N", 0.8333, 0.6667, 0.421], ["N", 0.8333, 0.1667, 0.421], ["Ga", 0.0, 0.5, 0.379], ["Ga", 0.1667, 0.8333, 0.379], ["Ga", 0.0, 0.0, 0.379], ["Ga", 0.1667, 0.3333, 0.379], ["Ga", 0.3333, 0.6667, 0.379], ["Ga", 0.3333, 0.1667, 0.379], ["Ga", 0.5, 0.5, 0.379], ["Ga", 0.6667, 0.8333, 0.379], ["Ga", 0.5, 0.0, 0.379], ["Ga", 0.6667, 0.3333, 0.379], ["Ga", 0.8333, 0.6667, 0.379], ["Ga", 0.8333, 0.1667, 0.379], ["N", 0.1667, 0.6667, 0.3652], ["N", 0.3333, 1.0, 0.3652], ["N", 0.1667, 0.1667, 0.3652], ["N", 0.3333, 0.5, 0.3652], ["N", 0.5, 0.8333, 0.3652], ["N", 0.5, 0.3333, 0.3652], ["N", 0.6667, 0.6667, 0.3652], ["N", 0.8333, 1.0, 0.3652], ["N", 0.6667, 0.1667, 0.3652], ["N", 0.8333, 0.5, 0.3652], ["N", 0.0, 0.8333, 0.3652], ["N", 1.0, 0.3333, 0.3652], ["H", 0.3333, 1.0, 0.3434], ["H", 0.1667, 0.1667, 0.3434], ["H", 0.3333, 0.5, 0.3434], ["H", 0.5, 0.8333, 0.3434], ["H", 0.6667, 0.6667, 0.3434], ["H", 0.6667, 0.1667, 0.3434], ["H", 0.8333, 0.5, 0.3434], ["H", 0.0, 0.8333, 0.3434], ["H", 1.0, 0.3333, 0.3434], ["Ga", 0.9937, 0.5015, 0.9986], ["Ga", 0.172, 0.8361, 0.9981], ["Ga", 0.9999, 0.0113, 0.9998], ["Ga", 0.1644, 0.3382, 0.0005], ["Ga", 0.3324, 0.6733, 0.0027], ["Ga", 0.3308, 0.1651, 0.0018], ["Ga", 0.4962, 0.4933, 1.0], ["Ga", 0.6587, 0.8257, 0.9998], ["Ga", 0.502, 0.004, 0.0025], ["Ga", 0.6659, 0.3383, 0.0003], ["Ga", 0.8344, 0.6722, 0.9989], ["Ga", 0.8323, 0.1696, 0.0031], ["N", 0.1619, 0.6678, 0.0136], ["N", 0.3322, 0.9995, 0.0146], ["N", 0.1671, 0.1726, 0.0142], ["N", 0.3334, 0.5038, 0.0126], ["N", 0.5018, 0.8361, 0.0153], ["N", 0.4973, 0.3315, 0.0151], ["N", 0.663, 0.6621, 0.0132], ["N", 0.827, 0.9957, 0.0134], ["N", 0.6669, 0.1723, 0.0141], ["N", 0.8291, 0.5052, 0.0141], ["N", 0.0051, 0.8418, 0.011], ["N", 0.9992, 0.3381, 0.0146], ["Ga", 0.165, 0.6667, 0.0556], ["Ga", 0.3325, 0.9993, 0.0561], ["Ga", 0.1669, 0.1676, 0.056], ["Ga", 0.3336, 0.5001, 0.0556], ["Ga", 0.501, 0.8337, 0.0566], ["Ga", 0.5002, 0.3333, 0.0562], ["Ga", 0.6664, 0.6656, 0.0554], ["Ga", 0.8324, 0.9986, 0.0557], ["Ga", 0.6666, 0.168, 0.0562], ["Ga", 0.8328, 0.5008, 0.0555], ["Ga", 0.0013, 0.8344, 0.0547], ["Ga", 0.0006, 0.3351, 0.056], ["N", 0.0, 0.5, 0.0694], ["N", 0.1667, 0.8333, 0.0694], ["N", 0.0, 0.0, 0.0694], ["N", 0.1667, 0.3333, 0.0694], ["N", 0.3333, 0.6667, 0.0694], ["N", 0.3333, 0.1667, 0.0694], ["N", 0.5, 0.5, 0.0694], ["N", 0.6667, 0.8333, 0.0694], ["N", 0.5, 0.0, 0.0694], ["N", 0.6667, 0.3333, 0.0694], ["N", 0.8333, 0.6667, 0.0694], ["N", 0.8333, 0.1667, 0.0694], ["Ga", 0.0, 0.5, 0.1114], ["Ga", 0.1667, 0.8333, 0.1114], ["Ga", 0.0, 0.0, 0.1114], ["Ga", 0.1667, 0.3333, 0.1114], ["Ga", 0.3333, 0.6667, 0.1114], ["Ga", 0.3333, 0.1667, 0.1114], ["Ga", 0.5, 0.5, 0.1114], ["Ga", 0.6667, 0.8333, 0.1114], ["Ga", 0.5, 0.0, 0.1114], ["Ga", 0.6667, 0.3333, 0.1114], ["Ga", 0.8333, 0.6667, 0.1114], ["Ga", 0.8333, 0.1667, 0.1114], ["N", 0.1667, 0.6667, 0.1251], ["N", 0.3333, 1.0, 0.1251], ["N", 0.1667, 0.1667, 0.1251], ["N", 0.3333, 0.5, 0.1251], ["N", 0.5, 0.8333, 0.1251], ["N", 0.5, 0.3333, 0.1251], ["N", 0.6667, 0.6667, 0.1251], ["N", 0.8333, 1.0, 0.1251], ["N", 0.6667, 0.1667, 0.1251], ["N", 0.8333, 0.5, 0.1251], ["N", 0.0, 0.8333, 0.1251], ["N", 1.0, 0.3333, 0.1251], ["Ga", 0.1667, 0.6667, 0.1671], ["Ga", 0.3333, 1.0, 0.1671], ["Ga", 0.1667, 0.1667, 0.1671], ["Ga", 0.3333, 0.5, 0.1671], ["Ga", 0.5, 0.8333, 0.1671], ["Ga", 0.5, 0.3333, 0.1671], ["Ga", 0.6667, 0.6667, 0.1671], ["Ga", 0.8333, 1.0, 0.1671], ["Ga", 0.6667, 0.1667, 0.1671], ["Ga", 0.8333, 0.5, 0.1671], ["Ga", 0.0, 0.8333, 0.1671], ["Ga", 1.0, 0.3333, 0.1671], ["N", 0.0, 0.5, 0.1808], ["N", 0.1667, 0.8333, 0.1808], ["N", 0.0, 0.0, 0.1808], ["N", 0.1667, 0.3333, 0.1808], ["N", 0.3333, 0.6667, 0.1808], ["N", 0.3333, 0.1667, 0.1808], ["N", 0.5, 0.5, 0.1808], ["N", 0.6667, 0.8333, 0.1808], ["N", 0.5, 0.0, 0.1808], ["N", 0.6667, 0.3333, 0.1808], ["N", 0.8333, 0.6667, 0.1808], ["N", 0.8333, 0.1667, 0.1808], ["Ga", 0.0, 0.5, 0.2228], ["Ga", 0.1667, 0.8333, 0.2228], ["Ga", 0.0, 0.0, 0.2228], ["Ga", 0.1667, 0.3333, 0.2228], ["Ga", 0.3333, 0.6667, 0.2228], ["Ga", 0.3333, 0.1667, 0.2228], ["Ga", 0.5, 0.5, 0.2228], ["Ga", 0.6667, 0.8333, 0.2228], ["Ga", 0.5, 0.0, 0.2228], ["Ga", 0.6667, 0.3333, 0.2228], ["Ga", 0.8333, 0.6667, 0.2228], ["Ga", 0.8333, 0.1667, 0.2228], ["N", 0.1667, 0.6667, 0.2366], ["N", 0.3333, 1.0, 0.2366], ["N", 0.1667, 0.1667, 0.2366], ["N", 0.3333, 0.5, 0.2366], ["N", 0.5, 0.8333, 0.2366], ["N", 0.5, 0.3333, 0.2366], ["N", 0.6667, 0.6667, 0.2366], ["N", 0.8333, 1.0, 0.2366], ["N", 0.6667, 0.1667, 0.2366], ["N", 0.8333, 0.5, 0.2366], ["N", 0.0, 0.8333, 0.2366], ["N", 1.0, 0.3333, 0.2366], ["H", 0.3333, 1.0, 0.2584], ["H", 0.1667, 0.1667, 0.2584], ["H", 0.3333, 0.5, 0.2584], ["H", 0.5, 0.8333, 0.2584], ["H", 0.6667, 0.6667, 0.2584], ["H", 0.6667, 0.1667, 0.2584], ["H", 0.8333, 0.5, 0.2584], ["H", 0.0, 0.8333, 0.2584], ["H", 1.0, 0.3333, 0.2584], ["La", 0.4592, 0.974, 0.7268], ["O", 0.2916, 0.2043, 0.7931], ["Si", 0.2398, 0.4431, 0.8431], ["Si", 0.3489, 0.9194, 0.6636], ["O", 0.5737, 0.3727, 0.8038], ["O", 0.1679, 0.344, 0.6406], ["La", 0.0075, 0.8526, 0.6711], ["La", 0.8441, 0.5244, 0.9248], ["La", 0.116, 0.6115, 0.732], ["O", 0.9896, 0.8893, 0.8008], ["O", 0.9526, 0.5086, 0.9619], ["O", 0.3584, 0.4055, 0.851], ["O", 0.4784, 0.9639, 0.6416], ["O", 0.4785, 0.355, 0.7511], ["O", 0.508, 0.5274, 0.642], ["O", 0.967, 0.7482, 0.8969], ["Si", 0.9504, 0.7827, 0.864], ["O", 0.1114, 0.3084, 0.8278], ["O", 0.355, 0.8049, 0.6858], ["O", 0.3434, 0.1647, 0.9623], ["O", 0.8686, 0.6856, 0.6437], ["O", 0.8329, 0.1493, 0.642], ["O", 0.018, 0.4792, 0.6427], ["O", 0.8491, 0.1765, 0.9636], ["O", 0.4591, 0.4366, 0.9605], ["O", 0.9819, 0.0758, 0.7698], ["Si", 0.4367, 0.3486, 0.7858], ["O", 0.5801, 0.8311, 0.7217], ["La", 0.0831, 0.9608, 0.9259], ["O", 0.1562, 0.467, 0.688], ["O", 0.4045, 0.4866, 0.6966], ["Si", 0.8366, 0.0076, 0.6502], ["O", 0.1141, 0.8766, 0.8515], ["Si", 0.2139, 0.8166, 0.842], ["O", 0.1711, 0.2653, 0.7218], ["Si", 0.9978, 0.2075, 0.9481], ["La", 0.345, 0.5451, 0.9309], ["O", 0.2963, 0.6209, 0.6409], ["La", 0.5556, 0.1384, 0.8057], ["O", 0.9558, 0.4828, 0.8814], ["Si", 0.1213, 0.565, 0.8864], ["O", 0.8489, 0.6518, 0.8443], ["O", 0.2215, 0.8586, 0.9577], ["La", 0.8172, 0.9994, 0.7298], ["O", 0.1705, 0.5925, 0.9184], ["La", 0.6964, 0.0286, 0.926], ["O", 0.3957, 0.4699, 0.7883], ["O", 0.7336, 0.0084, 0.8697], ["O", 0.9424, 0.3273, 0.7459], ["La", 0.5051, 0.7117, 0.6707], ["O", 0.3442, 0.708, 0.9635], ["O", 0.6929, 0.1125, 0.7652], ["La", 0.4743, 0.8238, 0.8686], ["La", 0.5185, 0.6681, 0.7582], ["La", 0.5929, 0.5556, 0.867], ["O", 0.2712, 0.522, 0.7382], ["La", 0.1642, 0.9721, 0.7644], ["O", 0.4079, 0.0568, 0.7697], ["Si", 0.734, 0.7492, 0.9393], ["O", 0.6842, 0.4191, 0.8824], ["O", 0.6496, 0.1772, 0.8971], ["O", 0.1388, 0.3454, 0.9602], ["O", 0.4492, 0.6346, 0.8887], ["O", 0.9726, 0.003, 0.6376], ["La", 0.803, 0.3627, 0.6738], ["Si", 0.2509, 0.4225, 0.7103], ["Si", 0.775, 0.2477, 0.7444], ["O", 0.7452, 0.8435, 0.7744], ["O", 0.6175, 0.3643, 0.7025], ["Si", 0.2409, 0.6501, 0.7992], ["O", 0.3739, 0.9315, 0.8376], ["Si", 0.1599, 0.4764, 0.6522], ["O", 0.6289, 0.7781, 0.9603], ["O", 0.8465, 0.0114, 0.8203], ["O", 0.821, 0.8959, 0.9227], ["Si", 0.8869, 0.9465, 0.7919], ["O", 0.6407, 0.7719, 0.8438], ["O", 0.1087, 0.5229, 0.7838], ["O", 0.3731, 0.7472, 0.7798], ["O", 0.4218, 0.8639, 0.9162], ["O", 0.7969, 0.3109, 0.8228], ["O", 0.9297, 0.8418, 0.7255], ["O", 0.6926, 0.868, 0.639], ["O", 0.294, 0.5958, 0.8273], ["Si", 0.5659, 0.2585, 0.8881], ["O", 0.4641, 0.1962, 0.8606], ["Si", 0.4779, 0.3028, 0.9493], ["O", 0.6329, 0.3378, 0.9607], ["La", 0.8943, 0.2636, 0.8614], ["O", 0.3703, 0.0429, 0.6859], ["O", 0.0183, 0.077, 0.9612], ["Si", 0.6263, 0.4114, 0.7348], ["O", 0.6457, 0.3244, 0.6423], ["O", 0.659, 0.6157, 0.9181], ["O", 0.2172, 0.8408, 0.7359], ["O", 0.2057, 0.7128, 0.8679], ["O", 0.8398, 0.7166, 0.9594], ["La", 0.8549, 0.5221, 0.8042], ["La", 0.1324, 0.3194, 0.7725], ["O", 0.8489, 0.9749, 0.6833], ["Si", 0.8778, 0.6797, 0.7322], ["O", 0.921, 0.6128, 0.7053], ["La", 0.432, 0.3089, 0.6667], ["O", 0.722, 0.3611, 0.7535], ["O", 0.7052, 0.5844, 0.738], ["O", 0.1551, 0.7273, 0.8127], ["O", 0.5033, 0.9853, 0.9632], ["O", 0.2924, 0.1434, 0.6385], ["O", 0.7271, 0.1839, 0.7121], ["O", 0.1733, 0.1099, 0.8926], ["O", 0.4746, 0.2779, 0.9149], ["O", 0.9552, 0.2002, 0.9151], ["La", 0.2376, 0.1508, 0.849], ["O", 0.9037, 0.9013, 0.864], ["Si", 0.7804, 0.9184, 0.8493], ["Si", 0.363, 0.8524, 0.9485], ["O", 0.1648, 0.4531, 0.8729], ["O", 0.9499, 0.6581, 0.7608], ["O", 0.1983, 0.8475, 0.6451]]}, "structure_after_r2scan": {"lattice_angstrom": [[9.567, 5.524, 0.0], [-9.567, 5.524, 0.0], [0.0, 0.0, 46.622]], "sites_fractional": [["Ga", 0.9971, 0.4963, 0.6023], ["Ga", 0.1726, 0.8349, 0.6031], ["Ga", 0.9995, 0.0009, 0.5985], ["Ga", 0.1662, 0.3283, 0.6004], ["Ga", 0.3264, 0.657, 0.6011], ["Ga", 0.3249, 0.1593, 0.6008], ["Ga", 0.5007, 0.5012, 0.603], ["Ga", 0.6664, 0.8322, 0.5993], ["Ga", 0.498, 0.9981, 0.6018], ["Ga", 0.6602, 0.3307, 0.6029], ["Ga", 0.8379, 0.6705, 0.6052], ["Ga", 0.8318, 0.1661, 0.6011], ["N", 0.1629, 0.6639, 0.5888], ["N", 0.3335, 0.9971, 0.5871], ["N", 0.1633, 0.1654, 0.5859], ["N", 0.3331, 0.4965, 0.5872], ["N", 0.4945, 0.8269, 0.5886], ["N", 0.4956, 0.331, 0.5886], ["N", 0.6709, 0.6665, 0.5886], ["N", 0.8306, 0.0005, 0.5862], ["N", 0.665, 0.1659, 0.5886], ["N", 0.8315, 0.499, 0.59], ["N", 0.0053, 0.8342, 0.5886], ["N", 0.9981, 0.3316, 0.5878], ["Ga", 0.166, 0.6667, 0.5465], ["Ga", 0.333, 0.9994, 0.546], ["Ga", 0.1667, 0.1671, 0.5451], ["Ga", 0.3339, 0.4996, 0.546], ["Ga", 0.4988, 0.8324, 0.5463], ["Ga", 0.4994, 0.3333, 0.5467], ["Ga", 0.6677, 0.6659, 0.5467], ["Ga", 0.8331, 0.0006, 0.5451], ["Ga", 0.6663, 0.1668, 0.5465], ["Ga", 0.833, 0.5002, 0.5473], ["Ga", 0.0008, 0.8326, 0.5466], ["Ga", 0.9998, 0.3332, 0.5461], ["N", 0.0, 0.5, 0.5324], ["N", 0.1667, 0.8333, 0.5324], ["N", 0.0, 0.0, 0.5324], ["N", 0.1667, 0.3333, 0.5324], ["N", 0.3333, 0.6667, 0.5324], ["N", 0.3333, 0.1667, 0.5324], ["N", 0.5, 0.5, 0.5324], ["N", 0.6667, 0.8333, 0.5324], ["N", 0.5, 0.0, 0.5324], ["N", 0.6667, 0.3333, 0.5324], ["N", 0.8333, 0.6667, 0.5324], ["N", 0.8333, 0.1667, 0.5324], ["Ga", 0.0, 0.5, 0.4904], ["Ga", 0.1667, 0.8333, 0.4904], ["Ga", 0.0, 0.0, 0.4904], ["Ga", 0.1667, 0.3333, 0.4904], ["Ga", 0.3333, 0.6667, 0.4904], ["Ga", 0.3333, 0.1667, 0.4904], ["Ga", 0.5, 0.5, 0.4904], ["Ga", 0.6667, 0.8333, 0.4904], ["Ga", 0.5, 0.0, 0.4904], ["Ga", 0.6667, 0.3333, 0.4904], ["Ga", 0.8333, 0.6667, 0.4904], ["Ga", 0.8333, 0.1667, 0.4904], ["N", 0.1667, 0.6667, 0.4767], ["N", 0.3333, 1.0, 0.4767], ["N", 0.1667, 0.1667, 0.4767], ["N", 0.3333, 0.5, 0.4767], ["N", 0.5, 0.8333, 0.4767], ["N", 0.5, 0.3333, 0.4767], ["N", 0.6667, 0.6667, 0.4767], ["N", 0.8333, 1.0, 0.4767], ["N", 0.6667, 0.1667, 0.4767], ["N", 0.8333, 0.5, 0.4767], ["N", 0.0, 0.8333, 0.4767], ["N", 1.0, 0.3333, 0.4767], ["Ga", 0.1667, 0.6667, 0.4347], ["Ga", 0.3333, 1.0, 0.4347], ["Ga", 0.1667, 0.1667, 0.4347], ["Ga", 0.3333, 0.5, 0.4347], ["Ga", 0.5, 0.8333, 0.4347], ["Ga", 0.5, 0.3333, 0.4347], ["Ga", 0.6667, 0.6667, 0.4347], ["Ga", 0.8333, 1.0, 0.4347], ["Ga", 0.6667, 0.1667, 0.4347], ["Ga", 0.8333, 0.5, 0.4347], ["Ga", 0.0, 0.8333, 0.4347], ["Ga", 1.0, 0.3333, 0.4347], ["N", 0.0, 0.5, 0.421], ["N", 0.1667, 0.8333, 0.421], ["N", 0.0, 0.0, 0.421], ["N", 0.1667, 0.3333, 0.421], ["N", 0.3333, 0.6667, 0.421], ["N", 0.3333, 0.1667, 0.421], ["N", 0.5, 0.5, 0.421], ["N", 0.6667, 0.8333, 0.421], ["N", 0.5, 0.0, 0.421], ["N", 0.6667, 0.3333, 0.421], ["N", 0.8333, 0.6667, 0.421], ["N", 0.8333, 0.1667, 0.421], ["Ga", 0.0, 0.5, 0.379], ["Ga", 0.1667, 0.8333, 0.379], ["Ga", 0.0, 0.0, 0.379], ["Ga", 0.1667, 0.3333, 0.379], ["Ga", 0.3333, 0.6667, 0.379], ["Ga", 0.3333, 0.1667, 0.379], ["Ga", 0.5, 0.5, 0.379], ["Ga", 0.6667, 0.8333, 0.379], ["Ga", 0.5, 0.0, 0.379], ["Ga", 0.6667, 0.3333, 0.379], ["Ga", 0.8333, 0.6667, 0.379], ["Ga", 0.8333, 0.1667, 0.379], ["N", 0.1667, 0.6667, 0.3652], ["N", 0.3333, 1.0, 0.3652], ["N", 0.1667, 0.1667, 0.3652], ["N", 0.3333, 0.5, 0.3652], ["N", 0.5, 0.8333, 0.3652], ["N", 0.5, 0.3333, 0.3652], ["N", 0.6667, 0.6667, 0.3652], ["N", 0.8333, 1.0, 0.3652], ["N", 0.6667, 0.1667, 0.3652], ["N", 0.8333, 0.5, 0.3652], ["N", 0.0, 0.8333, 0.3652], ["N", 1.0, 0.3333, 0.3652], ["H", 0.3333, 1.0, 0.3434], ["H", 0.1667, 0.1667, 0.3434], ["H", 0.3333, 0.5, 0.3434], ["H", 0.5, 0.8333, 0.3434], ["H", 0.6667, 0.6667, 0.3434], ["H", 0.6667, 0.1667, 0.3434], ["H", 0.8333, 0.5, 0.3434], ["H", 0.0, 0.8333, 0.3434], ["H", 1.0, 0.3333, 0.3434], ["Ga", 0.9963, 0.5011, 0.9981], ["Ga", 0.1764, 0.835, 0.998], ["Ga", 0.0018, 0.0107, 0.0001], ["Ga", 0.1667, 0.3375, 0.0004], ["Ga", 0.3352, 0.6717, 0.0024], ["Ga", 0.3335, 0.1647, 0.0018], ["Ga", 0.4989, 0.4924, 0.9997], ["Ga", 0.6611, 0.8249, 0.9992], ["Ga", 0.5052, 0.0035, 0.002], ["Ga", 0.6689, 0.3381, 0.0003], ["Ga", 0.8377, 0.6724, 0.9986], ["Ga", 0.8345, 0.1693, 0.0028], ["N", 0.1651, 0.6669, 0.0136], ["N", 0.3356, 0.9992, 0.0145], ["N", 0.1697, 0.1724, 0.0143], ["N", 0.3362, 0.5027, 0.0127], ["N", 0.5043, 0.8353, 0.0151], ["N", 0.4999, 0.3311, 0.0151], ["N", 0.6657, 0.6617, 0.0131], ["N", 0.8287, 0.9951, 0.0135], ["N", 0.6693, 0.1719, 0.0142], ["N", 0.8321, 0.5055, 0.0139], ["N", 0.0089, 0.842, 0.011], ["N", 0.0017, 0.3379, 0.0145], ["Ga", 0.1653, 0.6665, 0.0554], ["Ga", 0.333, 0.9993, 0.056], ["Ga", 0.1672, 0.1677, 0.0559], ["Ga", 0.3339, 0.5, 0.0554], ["Ga", 0.5013, 0.8337, 0.0563], ["Ga", 0.5004, 0.3334, 0.0562], ["Ga", 0.6667, 0.6656, 0.0552], ["Ga", 0.8322, 0.9984, 0.0556], ["Ga", 0.6668, 0.1679, 0.0561], ["Ga", 0.8332, 0.5009, 0.0553], ["Ga", 0.0018, 0.8345, 0.0546], ["Ga", 0.0008, 0.3352, 0.0559], ["N", 0.0, 0.5, 0.0694], ["N", 0.1667, 0.8333, 0.0694], ["N", 0.0, 0.0, 0.0694], ["N", 0.1667, 0.3333, 0.0694], ["N", 0.3333, 0.6667, 0.0694], ["N", 0.3333, 0.1667, 0.0694], ["N", 0.5, 0.5, 0.0694], ["N", 0.6667, 0.8333, 0.0694], ["N", 0.5, 0.0, 0.0694], ["N", 0.6667, 0.3333, 0.0694], ["N", 0.8333, 0.6667, 0.0694], ["N", 0.8333, 0.1667, 0.0694], ["Ga", 0.0, 0.5, 0.1114], ["Ga", 0.1667, 0.8333, 0.1114], ["Ga", 0.0, 0.0, 0.1114], ["Ga", 0.1667, 0.3333, 0.1114], ["Ga", 0.3333, 0.6667, 0.1114], ["Ga", 0.3333, 0.1667, 0.1114], ["Ga", 0.5, 0.5, 0.1114], ["Ga", 0.6667, 0.8333, 0.1114], ["Ga", 0.5, 0.0, 0.1114], ["Ga", 0.6667, 0.3333, 0.1114], ["Ga", 0.8333, 0.6667, 0.1114], ["Ga", 0.8333, 0.1667, 0.1114], ["N", 0.1667, 0.6667, 0.1251], ["N", 0.3333, 1.0, 0.1251], ["N", 0.1667, 0.1667, 0.1251], ["N", 0.3333, 0.5, 0.1251], ["N", 0.5, 0.8333, 0.1251], ["N", 0.5, 0.3333, 0.1251], ["N", 0.6667, 0.6667, 0.1251], ["N", 0.8333, 1.0, 0.1251], ["N", 0.6667, 0.1667, 0.1251], ["N", 0.8333, 0.5, 0.1251], ["N", 0.0, 0.8333, 0.1251], ["N", 1.0, 0.3333, 0.1251], ["Ga", 0.1667, 0.6667, 0.1671], ["Ga", 0.3333, 1.0, 0.1671], ["Ga", 0.1667, 0.1667, 0.1671], ["Ga", 0.3333, 0.5, 0.1671], ["Ga", 0.5, 0.8333, 0.1671], ["Ga", 0.5, 0.3333, 0.1671], ["Ga", 0.6667, 0.6667, 0.1671], ["Ga", 0.8333, 1.0, 0.1671], ["Ga", 0.6667, 0.1667, 0.1671], ["Ga", 0.8333, 0.5, 0.1671], ["Ga", 0.0, 0.8333, 0.1671], ["Ga", 1.0, 0.3333, 0.1671], ["N", 0.0, 0.5, 0.1808], ["N", 0.1667, 0.8333, 0.1808], ["N", 0.0, 0.0, 0.1808], ["N", 0.1667, 0.3333, 0.1808], ["N", 0.3333, 0.6667, 0.1808], ["N", 0.3333, 0.1667, 0.1808], ["N", 0.5, 0.5, 0.1808], ["N", 0.6667, 0.8333, 0.1808], ["N", 0.5, 0.0, 0.1808], ["N", 0.6667, 0.3333, 0.1808], ["N", 0.8333, 0.6667, 0.1808], ["N", 0.8333, 0.1667, 0.1808], ["Ga", 0.0, 0.5, 0.2228], ["Ga", 0.1667, 0.8333, 0.2228], ["Ga", 0.0, 0.0, 0.2228], ["Ga", 0.1667, 0.3333, 0.2228], ["Ga", 0.3333, 0.6667, 0.2228], ["Ga", 0.3333, 0.1667, 0.2228], ["Ga", 0.5, 0.5, 0.2228], ["Ga", 0.6667, 0.8333, 0.2228], ["Ga", 0.5, 0.0, 0.2228], ["Ga", 0.6667, 0.3333, 0.2228], ["Ga", 0.8333, 0.6667, 0.2228], ["Ga", 0.8333, 0.1667, 0.2228], ["N", 0.1667, 0.6667, 0.2366], ["N", 0.3333, 1.0, 0.2366], ["N", 0.1667, 0.1667, 0.2366], ["N", 0.3333, 0.5, 0.2366], ["N", 0.5, 0.8333, 0.2366], ["N", 0.5, 0.3333, 0.2366], ["N", 0.6667, 0.6667, 0.2366], ["N", 0.8333, 1.0, 0.2366], ["N", 0.6667, 0.1667, 0.2366], ["N", 0.8333, 0.5, 0.2366], ["N", 0.0, 0.8333, 0.2366], ["N", 1.0, 0.3333, 0.2366], ["H", 0.3333, 1.0, 0.2584], ["H", 0.1667, 0.1667, 0.2584], ["H", 0.3333, 0.5, 0.2584], ["H", 0.5, 0.8333, 0.2584], ["H", 0.6667, 0.6667, 0.2584], ["H", 0.6667, 0.1667, 0.2584], ["H", 0.8333, 0.5, 0.2584], ["H", 0.0, 0.8333, 0.2584], ["H", 1.0, 0.3333, 0.2584], ["La", 0.4438, 0.9475, 0.7268], ["O", 0.3488, 0.198, 0.8033], ["Si", 0.2338, 0.4307, 0.8412], ["Si", 0.3523, 0.9179, 0.6623], ["O", 0.5961, 0.4393, 0.8063], ["O", 0.1604, 0.3345, 0.6398], ["La", 0.0254, 0.8695, 0.6702], ["La", 0.8503, 0.5281, 0.924], ["La", 0.0967, 0.5742, 0.7319], ["O", 0.9414, 0.8157, 0.7996], ["O", 0.9588, 0.5094, 0.9613], ["O", 0.3548, 0.3981, 0.8503], ["O", 0.4841, 0.9871, 0.6406], ["O", 0.4748, 0.3412, 0.7558], ["O", 0.5035, 0.5148, 0.6419], ["O", 0.9892, 0.7592, 0.8979], ["Si", 0.9632, 0.7867, 0.8652], ["O", 0.1076, 0.2925, 0.8262], ["O", 0.374, 0.8072, 0.6823], ["O", 0.3479, 0.1628, 0.9624], ["O", 0.8801, 0.7026, 0.6433], ["O", 0.8254, 0.1435, 0.6419], ["O", 0.0104, 0.4689, 0.6429], ["O", 0.8526, 0.1763, 0.9636], ["O", 0.4647, 0.4348, 0.9603], ["O", 0.9831, 0.0318, 0.7696], ["Si", 0.4434, 0.3545, 0.7908], ["O", 0.5705, 0.8005, 0.7209], ["La", 0.0969, 0.9593, 0.9289], ["O", 0.1482, 0.4506, 0.6877], ["O", 0.3932, 0.4636, 0.697], ["Si", 0.8293, 0.0018, 0.6504], ["O", 0.1217, 0.8721, 0.8491], ["Si", 0.2201, 0.8086, 0.8401], ["O", 0.1527, 0.2348, 0.7189], ["Si", 0.0013, 0.2063, 0.9483], ["La", 0.3486, 0.5382, 0.93], ["O", 0.2906, 0.6098, 0.6408], ["La", 0.533, 0.1269, 0.8047], ["O", 0.9599, 0.4877, 0.8817], ["Si", 0.1255, 0.5601, 0.8853], ["O", 0.8517, 0.6494, 0.8486], ["O", 0.2304, 0.8557, 0.9577], ["La", 0.8062, 0.975, 0.7301], ["O", 0.1802, 0.5895, 0.917], ["La", 0.7062, 0.0251, 0.9255], ["O", 0.3575, 0.4362, 0.7884], ["O", 0.743, 0.0083, 0.8682], ["O", 0.9241, 0.2892, 0.7467], ["La", 0.5034, 0.6931, 0.6714], ["O", 0.3505, 0.7032, 0.9633], ["O", 0.6697, 0.085, 0.7666], ["La", 0.4811, 0.816, 0.8685], ["La", 0.5024, 0.6362, 0.7567], ["La", 0.5936, 0.5415, 0.8655], ["O", 0.2522, 0.4865, 0.7383], ["La", 0.1367, 0.9066, 0.765], ["O", 0.376, 0.0131, 0.7688], ["Si", 0.7405, 0.748, 0.9387], ["O", 0.6906, 0.4089, 0.8824], ["O", 0.6491, 0.1651, 0.8959], ["O", 0.1432, 0.3436, 0.9603], ["O", 0.4474, 0.6217, 0.8877], ["O", 0.9678, 0.0034, 0.6373], ["La", 0.7898, 0.3323, 0.6748], ["Si", 0.2364, 0.3946, 0.7096], ["Si", 0.7565, 0.2185, 0.746], ["O", 0.7265, 0.8198, 0.7726], ["O", 0.5929, 0.3267, 0.7049], ["Si", 0.2308, 0.6298, 0.7971], ["O", 0.3818, 0.9196, 0.8357], ["Si", 0.1528, 0.4662, 0.6521], ["O", 0.6365, 0.7785, 0.9598], ["O", 0.8456, 0.9883, 0.8181], ["O", 0.8258, 0.893, 0.9216], ["Si", 0.8695, 0.9055, 0.791], ["O", 0.6529, 0.765, 0.8463], ["O", 0.0934, 0.4999, 0.7837], ["O", 0.3534, 0.7184, 0.7748], ["O", 0.4306, 0.8584, 0.9161], ["O", 0.7773, 0.3055, 0.8226], ["O", 0.9147, 0.8069, 0.7204], ["O", 0.6855, 0.8624, 0.639], ["O", 0.2894, 0.5838, 0.8253], ["Si", 0.568, 0.2502, 0.8883], ["O", 0.4645, 0.1909, 0.8609], ["Si", 0.4834, 0.3008, 0.9494], ["O", 0.6377, 0.3356, 0.961], ["La", 0.8749, 0.2655, 0.8603], ["O", 0.3525, 0.0267, 0.686], ["O", 0.0193, 0.0748, 0.9618], ["Si", 0.6126, 0.3852, 0.7365], ["O", 0.6452, 0.3235, 0.6425], ["O", 0.6683, 0.6137, 0.9178], ["O", 0.1958, 0.8059, 0.7306], ["O", 0.2109, 0.7056, 0.8661], ["O", 0.8474, 0.7182, 0.9593], ["La", 0.8462, 0.5339, 0.8049], ["La", 0.1116, 0.2891, 0.7725], ["O", 0.8427, 0.9715, 0.6834], ["Si", 0.8634, 0.6468, 0.7289], ["O", 0.8969, 0.559, 0.705], ["La", 0.4267, 0.2936, 0.667], ["O", 0.7102, 0.3369, 0.755], ["O", 0.6933, 0.5587, 0.7366], ["O", 0.1581, 0.722, 0.8102], ["O", 0.5103, 0.9826, 0.963], ["O", 0.2807, 0.1317, 0.6382], ["O", 0.7093, 0.1545, 0.7135], ["O", 0.1931, 0.11, 0.897], ["O", 0.4821, 0.2753, 0.9152], ["O", 0.9596, 0.1988, 0.9154], ["La", 0.2338, 0.1458, 0.852], ["O", 0.9256, 0.9126, 0.8634], ["Si", 0.7917, 0.9154, 0.8495], ["Si", 0.3716, 0.8483, 0.9483], ["O", 0.1564, 0.4428, 0.8704], ["O", 0.9427, 0.6399, 0.7582], ["O", 0.2023, 0.8395, 0.6437]]}, "definitions": "The barrier for holes is the channel's valence edge less the insulator's, and that for electrons is the insulator's conduction edge less the channel's. By our own rule, the glass's valence edge passes over one filled level for every 20 anions, which in oxides usually puts it 0.2 to 0.7 eV under the highest, and with nitrogen can put it further. Its conduction edge passes over up to as many empty levels that are spread over fewer than ten atoms.", "run_times": ["r²SCAN and HSE06 on the channel's crystal (4 atoms): 11 s on 16 vCPUs (Intel Xeon).", "melt, quench and vibrations of the glass with PET-MAD, 6 runs (99 atoms): 2,179 to 2,580 s each on 4 vCPUs (AMD EPYC).", "r²SCAN relaxation of the glass in the DFT code, 6 runs (99 atoms): 121 to 336 s each on 16 vCPUs (AMD EPYC, Intel Xeon).", "levels of the glass in the DFT code, once with HSE06 and twice with dielectric-dependent PBE0, 6 runs (99 atoms): 197 to 767 s each on 16 vCPUs (AMD EPYC, Intel Xeon).", "melt and quench of the insulator on the channel with PET-MAD, 10 runs (287 atoms): 859 to 2,000 s each on 16 vCPUs (AMD EPYC, Intel Xeon).", "r²SCAN relaxation of the stack in the DFT code, 10 runs (377 atoms): 502 to 1,003 s each on 16 vCPUs (AMD EPYC, Intel Xeon)."]}